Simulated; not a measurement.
{"formula": "Sn(IO3)4", "space_group": "P-1", "property": "point defect", "of": {"defect": "Cr on Sn's site"}, "method": {"name": "r²SCAN+rVV10 supercell at one k-point, searched from several starting structures in PBEsol, corrected for its size, and set against HSE06's band edges", "program": "VASP 6.6.1, with our DFT code for the band edges and the permittivity, and pydefect 0.10.1 for the correction", "known_error": "Twenty-nine levels of Ti to Cu, nearly all in tetrahedral semiconductors, were 0.2 eV from measured ones on average, but both in gaps of over 3.5 eV were 0.8 too high; formation energies were 0.5 eV off for Schottky and Frenkel pairs, nearly all in halides, and a like calculation of neutral oxygen vacancies was 0.8 eV off."}, "notes": ["Charges from +3 to −4 were calculated, in a supercell of 68 atoms whose images lie 10.3 Å apart. There, at one mean-value k-point, away from Γ, VASP relaxed 53 defect structures with PBEsol, and then, with r²SCAN+rVV10, the best at each charge that the defect held. A relaxation stops, often at its first step in the second functional, once it is predicted to gain under 4 meV more in the first or 8 meV in the second, and that gain is counted. One that runs out of steps may have up to 50 meV left. The size correction (after Kumagai and Oba) uses a static permittivity of 8.3 to 13.5 by axis.", "The remaining notes are on the crystal's structure and ground state.", "The gap in r²SCAN+rVV10 is typically 20 to 30% too narrow, by our tests."], "caution": "Some of these results are doubtful; see the notes after them.", "structure": {"cell": {"a": 5.054, "b": 6.196, "c": 8.338, "alpha": 88.43, "beta": 88.81, "gamma": 89.26}, "sites": [["Sn", "1a", 0, 0, 0], ["I", "2i", 0.0142, 0.2946, 0.6544], ["I", "2i", 0.4969, 0.2293, 0.2598], ["O", "2i", 0.1435, 0.2515, 0.8605], ["O", "2i", 0.1585, 0.563, 0.6209], ["O", "2i", 0.2143, 0.0563, 0.2], ["O", "2i", 0.2672, 0.1377, 0.5533], ["O", "2i", 0.3057, 0.7996, 0.9261], ["O", "2i", 0.3479, 0.4818, 0.2094]], "relaxed_in": "r²SCAN+rVV10", "starting_structure": "a measured one from the Crystallography Open Database"}, "values": {"host_band_gap_eV": 4.21, "stable_charges": null, "transition_levels": [{"charges": "+2/+1", "above_valence_band_eV": 0.64, "below_conduction_band_eV": 3.57}, {"charges": "+1/0", "above_valence_band_eV": 1.12, "below_conduction_band_eV": 3.08}, {"charges": "0/-1", "above_valence_band_eV": 1.62, "below_conduction_band_eV": 2.59}, {"charges": "-1/-2", "above_valence_band_eV": null, "below_conduction_band_eV": null}, {"charges": "-2/-3", "above_valence_band_eV": null, "below_conduction_band_eV": null}, {"charges": "-3/-4", "above_valence_band_eV": 4.13, "below_conduction_band_eV": 0.08}], "formation_energy_with_fermi_level_at_valence_band_top_eV": {"+3": -0.75, "+2": -1.18, "+1": -0.54, "0": 0.58, "-1": 2.2, "-2": null, "-3": 10.14, "-4": 14.27}, "formation_energy_with_fermi_level_in_mid_gap_eV": 0.1, "growth_for_these_energies": {"chemical_potentials_from_elements_at_0_K_eV": {"Cr": -6.84, "Sn": -5.86}, "in_equilibrium_with": ["solid I₂O₅ from the Materials Project", "solid SnO₂ from the Materials Project", "solid Cr(IO₃)₃ (structure by analogy)"]}, "unpaired_electrons": {"+2": 0, "+1": 1, "0": 2, "-1": 3, "-2": 0, "-3": 1, "-4": 0}, "capture_of_a_carrier": {"charge_before": 0, "captures": "electron", "zero_phonon_line_eV": 2.59, "relaxation_energy_eV": 0.77, "mean_phonon_energy_meV": 82, "huang_rhys_factor": 9.5, "classical_barrier_to_nonradiative_capture_eV": 1.07, "emission_peak_if_radiative_eV": 1.82, "emission_width_at_300_K_eV": 0.62}}, "ground_state": {"method": "r²SCAN+rVV10", "program": "our DFT code", "energy_above_hull_meV_per_atom": 4, "magnetic_order": "none"}, "notes_on_the_results": {"notes": ["Aligned by the mean electrostatic potential, HSE06's valence-band top lies 0.60 eV below r²SCAN+rVV10's, and its conduction-band bottom 0.29 eV above r²SCAN+rVV10's, whose gap is 3.32 eV with the supercell's settings. These values leave out spin–orbit coupling, which narrows the ground state's gap by 0.04 eV. Unless it is said below, a deep level stays put while those edges move, so its depth changes by that edge's shift.", "At a charge of +2, it has 6 O at 1.60 to 2.17 Å, where Sn had 6 O at 2.05 Å, and lies 0.3 Å off the site. At a charge of +1, with one unpaired electron and 77% of the atoms' spin on one Cr, it has 6 O at 1.59 to 2.10 Å, where Sn had 6 O at 2.05 Å. At a charge of 0, with two unpaired electrons and 88% of the atoms' spin on one Cr, it has 6 O at 1.88 to 1.95 Å, where Sn had 6 O at 2.05 Å. At a charge of −1, with three unpaired electrons and 96% of the atoms' spin on one Cr, it has 6 O at 1.97 Å, where Sn had 6 O at 2.05 Å. At a charge of −3, with one unpaired electron and 77% of the atoms' spin on one Cr, it has 5 O at 1.56 to 1.92 Å, where Sn had 6 O at 2.05 Å (of which 1 O is now 2.97 Å away), and lies 0.7 Å off the site, and 2 O atoms have moved 1.8 to 2.3 Å off their sites.", "By these energies the crystal can't form from I₂ and O₂ at 1000 K and 1 bar (−1.06 eV for I and −1.10 eV for O), so, of the growths that its competing phases allow, the one that needs the least of those gases is taken, whether or not it is the best. These energies put the crystal 4 meV per atom above its competing phases of other formulas, which is within the functional's error, so it is taken as level with them, which narrows the chemical potentials' range or fixes them.", "At a charge of 0 the defect can capture an electron from the conduction-band bottom, which frees 2.59 eV. The atoms then move, by 2.0 amu^½ Å in mass-weighted distance, and give 0.77 eV to phonons, so the emission peaks at 1.82 eV. Of that relaxation, 0.30 eV is the correction for the cell's size, mostly for the ions' polarisation beyond it. The motion and its forces are only those within the cell. By the forces that set off that motion, the phonons' mean energy is 82 meV, and so the Huang–Rhys factor is 9.5. That makes the band 0.59 eV wide at half its height in the cold, and 0.62 eV at 300 K. The two states' parabolas cross 1.1 eV up, which is the classical barrier to capture without light. Any error in HSE06's gap passes into these energies. Stiff modes rule the phonons' mean energy, so the Huang–Rhys factor is a lower bound. This isn't the light of a transition within Cr's own d or f shells, which wasn't calculated. The electron is taken from its band's edge, though by this method it first traps itself in this crystal, by 0.72 eV, which would lower the zero-phonon line by as much. In our tests in GaN, this method's emission peaks were 0.15 to 0.9 eV too low.", "At a charge of 0 and −2 at least one starting structure didn't settle, or rearranged the whole cell, and is left out. Where Cr has a partly filled d or f shell, its levels are less sure, since r²SCAN misplaces such a shell. That near the conduction-band bottom, and at so high a charge, (−3/−4) may not lie in the gap at all, given the error of the correction for the cell's size.", "The closed shell at a charge of −2 came out unstable beside a stable open one, from whose structure it wasn't started. So a lower form or spin of it may have been missed, and its energy and levels aren't settled.", "These numbers aren't settled, and are only for information. The charges that came out stable are +2, +1, 0, −1, −3 and −4. With the Fermi level at the valence-band top, the formation energy came out at 7.71 eV at a charge of −2. Counted from the valence-band top, the runs put the level (−1/−3) at 3.97 eV.", "With the Fermi level less than 0.59 eV above the valence-band top, or less than 2.01 eV below the conduction-band bottom, its energy is below zero, so it would form until it had pushed the Fermi level back.", "At a charge of +3, where it isn't stable, the last carriers may be the band's own, which only so small a cell holds near the defect. The size correction reaches 2.4 eV, so the energy at a charge of −4 is less sure. The level (−3/−4) lies inside r²SCAN's own conduction band, and would leave the gap if it moved with that edge to HSE06's. By this method, the last electron at a charge of −4 is bound hardly more deeply, if at all, than one that traps itself in the perfect crystal, which gains 0.72 eV with its self-interaction avoided. So it may belong or pass to the host, and that charge may not be stable. Its structure at a charge of −2 and −4 isn't described here, and may differ by bonds that are broken or made. Only the nearest neighbours are listed, so longer bonds may be left out. HSE06 often makes so wide a gap too narrow, by a few tenths of an eV or, in the widest, by over 2 eV, so levels may lie further from one edge or both than is given, and one just inside the true gap may be missed. The edges' error also passes into the formation energies of charged states, and of those with a shallow or localised carrier.", "In hindsight, the level (−3/−4) probably can't be reached, though it isn't shown to be misplaced. Such pairs would stop the Fermi level there."]}, "run_times": {"this_property": ["Our DFT code, r²SCAN single point (17 atoms, 36 k-points): 15 s on 4 vCPUs (AMD EPYC).", "Our DFT code, r²SCAN single point (17 atoms, 144 k-points): 12 s on 16 vCPUs (AMD EPYC).", "Our DFT code, r²SCAN single point with band energies, 3 runs (17 atoms, 36 k-points): from 8 s (bands at 30 k-points) to 17 s (bands at 131 k-points) on 16 vCPUs (AMD EPYC), summing to 35 s.", "Our DFT code, HSE06 single point with band energies (17 atoms, 24 k-points, bands at 5 k-points): 77 s on 16 vCPUs (AMD EPYC).", "Our DFT code, r²SCAN single point with band energies (17 atoms, 72 k-points, bands at 4 k-points): 8 s on 16 vCPUs (AMD EPYC).", "Our DFT code, r²SCAN DFPT Γ-point phonons, permittivity and Born charges with their ground state (17 atoms, 36 k-points, further k-points of its own for the field's response): 36 s on 16 vCPUs (AMD EPYC).", "pydefect, finite-size charge corrections, 50 runs: 2 to 3 s each on 4 vCPUs, summing to 1.8 min.", "Its runs, timed or not, include those on the perfect crystal, and any on an element, but not those behind its hull of competing phases."]}}